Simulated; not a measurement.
{"material": "amorphous Ta₄₀Al₃₁Hf₂₉ oxide", "nominal_atomic_percent": {"Al": 10.18, "Hf": 9.52, "O": 67.16, "Ta": 13.14}, "how_its_cells_were_made": "The learned potential PET-MAD-S 1.6 cooled 6 melts of about 103 atoms (starting temperature 4200 to 4500 K) at 93 to 99 K/ps, with its pressure corrected to DFT's, to 45% of their starting temperature, and then to 300 K in a few ps. VASP, in r²SCAN+rVV10 without spin, then relaxed each glass's atoms and volume at 0 K. Springs kept the hot anions from pairing. So fast a quench leaves more disorder than a real glass has, and the composition may really crystallise or unmix.", "cell": "Number 4 of 6. One cell's values scatter about the glass's.", "atoms_in_the_cell": {"Al": 10, "Hf": 10, "O": 70, "Ta": 14}, "structure": {"method": "A learned potential's quench, last relaxed in r²SCAN+rVV10 by our DFT code.", "cubic_cell_side_angstrom": 10.828, "positions_angstrom": {"Al": [[2.29, 6.61, 2.04], [7.88, 9.79, 8.96], [5.99, 7.93, 8.9], [4.35, 2.26, 4.71], [8.46, 3.42, 4.25], [5.59, 9.92, 0.68], [2.07, 8.14, 8.44], [10.8, 5.2, 2.75], [5.21, 0.38, 8.82], [3.84, 4.01, 6.83]], "Hf": [[0.99, 5.08, 7.51], [3.94, 9.48, 6.19], [7.71, 4.88, 0.93], [7.28, 8.73, 6.0], [1.49, 1.68, 6.62], [3.65, 2.42, 10.43], [8.3, 1.14, 6.81], [6.43, 3.54, 8.91], [2.67, 9.93, 0.63], [5.46, 7.25, 2.46]], "O": [[0.39, 6.35, 5.89], [8.9, 6.56, 0.39], [4.86, 2.4, 1.21], [6.07, 0.07, 2.1], [4.96, 3.9, 5.18], [10.49, 7.64, 9.78], [4.93, 2.12, 8.86], [3.34, 2.39, 6.25], [4.24, 0.34, 4.77], [0.48, 3.35, 6.87], [1.96, 10.48, 6.12], [9.59, 5.7, 7.53], [6.12, 5.94, 1.22], [9.89, 7.0, 2.62], [0.93, 3.56, 2.24], [7.85, 7.83, 8.83], [9.65, 9.3, 1.42], [3.64, 6.73, 3.27], [5.95, 1.9, 3.75], [9.8, 4.69, 4.16], [7.61, 5.16, 9.61], [7.79, 2.76, 7.77], [10.55, 4.86, 9.57], [5.49, 8.96, 4.67], [9.32, 10.5, 9.71], [8.45, 9.74, 7.2], [10.7, 1.02, 2.28], [7.83, 4.52, 5.49], [1.76, 1.12, 8.63], [10.32, 0.83, 7.33], [2.4, 8.59, 4.5], [2.54, 5.06, 6.06], [1.9, 6.44, 8.89], [7.22, 8.32, 2.28], [7.86, 9.87, 4.23], [4.73, 4.19, 10.19], [4.78, 6.78, 9.22], [0.67, 9.14, 8.03], [6.41, 9.21, 10.11], [10.46, 9.52, 4.01], [2.75, 8.96, 9.8], [0.71, 10.4, 10.77], [3.25, 2.58, 3.39], [6.61, 0.29, 5.91], [8.83, 7.62, 4.86], [5.45, 4.62, 7.48], [8.69, 1.92, 5.04], [6.41, 6.2, 3.9], [2.39, 1.36, 0.87], [4.47, 6.58, 5.61], [2.21, 10.63, 2.72], [2.78, 7.9, 6.83], [2.85, 4.19, 8.33], [1.42, 6.0, 3.52], [4.49, 0.17, 10.54], [1.56, 8.23, 1.48], [4.42, 8.87, 1.44], [7.37, 6.67, 6.48], [8.11, 1.0, 1.16], [7.53, 3.56, 2.68], [4.08, 10.55, 7.73], [1.12, 1.36, 4.52], [9.65, 4.38, 1.45], [5.73, 8.63, 7.3], [3.33, 6.21, 0.71], [6.93, 0.39, 8.6], [0.74, 5.9, 1.11], [10.45, 2.12, 10.62], [7.09, 3.12, 0.15], [2.14, 3.86, 10.69]], "Ta": [[9.26, 5.95, 5.65], [0.31, 10.72, 8.82], [2.59, 6.69, 5.02], [10.64, 7.64, 0.82], [8.87, 8.63, 3.13], [3.49, 5.58, 9.81], [6.04, 10.78, 4.14], [6.0, 5.49, 5.58], [1.32, 10.16, 4.33], [9.04, 6.4, 9.27], [9.86, 0.5, 0.76], [1.75, 1.88, 2.65], [0.28, 3.85, 0.22], [6.56, 2.07, 1.8]]}}, "density": {"method": "The volume that VASP's r²SCAN+rVV10 gave after the learned potential's quench.", "known_error": "It was 4% from the measured density (root mean square) in 45 oxide glasses and dense films.", "g_per_cm3": 7.47}, "thermal_conductivity": {"method": "Calculated by the harmonic theory of Allen and Feldman, in r²SCAN+rVV10 without spin, by our plane-wave PAW DFT code. That relaxed the cell's atoms again at its volume, to 0.003 eV/Å, and found its force constants by perturbation theory, at 500 eV and Γ. They were interpolated to 4×4×4 wavevectors, with the long-ranged forces of the Born charges. A mode's diffusivity sums its couplings to the others by the heat flux, and we gave that sum's delta function a Gaussian's standard deviation of 1.2 meV, which is four spacings of the lower half of the modes. The modes have Bose–Einstein statistics, and the structure is frozen at every temperature. Anharmonicity, the long free paths of sound waves, any electrons' heat and a film's interfaces are left out.", "known_error": "It usually reads low, and it failed its check on films. For about 55 bulk oxide glasses at room temperature, it gave a median 0.8 of the measured value, and 0.65 to 1.1 for eight in ten. About a quarter of those were measured as diffusivities, which we multiplied by our own heat capacities. For 19 oxide and nitride films the median was 0.8 too, but that range was 0.5 to 1.6, and it predicted the changes between one laboratory's films no better than assuming none. In–Zn and In–Ga–Zn oxides read 0.45 to 0.75, and no oxide of Hf or Zr could be checked. Other temperatures are nearly unchecked, and the cold values can be much lower still, as Si₃N₄'s was at 100 K.", "at_300_k_w_per_m_k": 0.759, "along_x_y_and_z_at_300_k_w_per_m_k": [0.781, 0.733, 0.763], "by_temperature_w_per_m_k": {"100 K": 0.347, "150 K": 0.493, "200 K": 0.607, "250 K": 0.694, "300 K": 0.759, "400 K": 0.845, "500 K": 0.895, "600 K": 0.926}}, "dielectric_response": {"method": "Perturbation theory in r²SCAN+rVV10 by our DFT code, on a shifted 2×2×2 mesh, with the ions' part from the harmonic modes at Γ. One soft mode can dominate that part in a cell.", "known_error": "These weren't themselves checked against measurements. In 356 oxide cells both constants were a median 2% above those of a method in VASP, whose static constant erred by about 25% against measured oxides. That one was 1.6 to 1.8 times too high for five of nine films with much La or Zr, and only 0.4 to 0.6 of the four highest measured constants, those of Nb₂O₅, SrTa₂O₆, LaLuO₃ and a bismuth borate.", "electronic_dielectric_constant": 4.09, "static_dielectric_constant": 17.9, "mean_born_charges_e": {"Al": 3.15, "Hf": 5.03, "O": -2.35, "Ta": 5.92}}, "run_times": ["r²SCAN+rVV10 relaxation, perturbation theory with a field and Allen–Feldman sums in our DFT code (104 atoms): 681 s on 16 vCPUs (AMD EPYC)."]}